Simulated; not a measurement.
{"material": "amorphous As₃₅In₁₇Se₄₈", "nominal_atomic_percent": {"As": 35.0, "In": 17.0, "Se": 48.0}, "how_its_cells_were_made": "A learned potential (a NEP) cooled 6 melts of about 100 atoms (starting temperature 1200 K) at 0.7 K/ps, under 0.3 GPa, and another, PET-MAD, annealed them. VASP, in r²SCAN+rVV10 without spin, then relaxed each glass's atoms and volume at 0 K. The melts were cooled under a load, which was chosen to bring six trial glasses near their measured densities. So fast a quench leaves more disorder than a real glass has, and the composition may really crystallise or unmix.", "cell": "Number 5 of 6. One cell's values scatter about the glass's.", "atoms_in_the_cell": {"As": 35, "In": 17, "Se": 48}, "structure": {"method": "A learned potential's quench, last relaxed in r²SCAN+rVV10 by our DFT code.", "cubic_cell_side_angstrom": 14.026, "positions_angstrom": {"As": [[8.21, 12.35, 5.91], [6.99, 9.01, 7.21], [13.77, 9.3, 2.41], [1.88, 11.93, 5.15], [13.9, 2.29, 1.81], [8.2, 2.25, 4.86], [5.9, 3.22, 4.91], [6.08, 11.14, 6.36], [11.56, 11.56, 5.64], [9.22, 1.36, 1.34], [3.43, 9.35, 7.05], [13.84, 9.17, 6.23], [9.43, 12.48, 12.1], [13.79, 7.1, 0.38], [13.65, 10.87, 4.45], [5.3, 2.55, 11.02], [13.91, 6.82, 11.92], [4.92, 6.69, 4.07], [8.57, 10.1, 8.83], [10.36, 0.28, 10.62], [4.79, 8.11, 13.47], [6.16, 12.42, 8.5], [1.41, 7.89, 4.86], [11.14, 4.65, 6.66], [5.58, 10.61, 10.14], [5.09, 8.59, 8.82], [8.16, 1.36, 10.98], [9.42, 10.39, 5.0], [7.74, 9.86, 11.2], [7.5, 0.59, 3.09], [8.65, 12.48, 8.38], [1.28, 10.43, 7.83], [13.82, 6.15, 3.96], [0.03, 4.2, 5.53], [7.22, 1.99, 13.98]], "In": [[1.85, 3.43, 11.11], [7.04, 9.05, 2.36], [7.7, 5.33, 2.36], [12.21, 3.48, 9.85], [3.44, 11.38, 11.94], [12.54, 10.1, 10.32], [0.41, 13.5, 10.39], [8.02, 4.11, 8.88], [3.01, 0.97, 13.9], [10.54, 6.76, 9.63], [10.94, 7.5, 2.2], [2.74, 1.17, 4.44], [12.41, 13.77, 13.6], [2.93, 8.31, 1.36], [3.44, 3.98, 7.87], [6.47, 6.02, 12.71], [12.66, 0.56, 7.11]], "Se": [[7.9, 7.51, 10.88], [8.45, 11.14, 2.96], [4.5, 9.01, 3.35], [1.38, 10.36, 1.06], [12.59, 12.49, 8.81], [2.42, 3.85, 5.37], [11.7, 7.9, 11.83], [13.41, 11.73, 12.31], [10.71, 2.48, 7.73], [5.81, 1.9, 1.92], [1.82, 6.01, 0.99], [5.82, 4.84, 10.37], [3.56, 1.87, 9.49], [2.92, 12.81, 3.28], [4.27, 12.79, 13.93], [7.24, 7.16, 4.45], [9.81, 13.12, 0.4], [2.67, 7.1, 6.75], [8.62, 7.43, 0.97], [1.28, 13.95, 6.33], [9.13, 5.9, 7.29], [5.12, 5.47, 1.98], [9.45, 3.85, 3.56], [0.87, 1.24, 12.44], [13.2, 2.45, 4.15], [8.09, 4.25, 13.89], [3.98, 3.34, 12.95], [5.83, 4.59, 6.94], [11.33, 1.72, 12.25], [9.86, 4.49, 10.82], [0.66, 8.9, 9.55], [2.32, 2.42, 2.06], [10.72, 9.18, 8.39], [2.19, 5.45, 9.56], [13.48, 4.46, 12.08], [0.13, 1.88, 8.92], [11.65, 9.94, 1.59], [11.71, 7.09, 4.7], [2.72, 12.53, 9.8], [12.1, 5.54, 0.95], [12.67, 5.7, 8.28], [7.19, 13.26, 11.69], [3.21, 8.75, 11.79], [13.51, 13.96, 1.88], [11.16, 13.79, 5.08], [5.11, 1.09, 5.6], [6.22, 9.94, 13.83], [7.3, 1.6, 8.77]]}}, "density": {"method": "The volume that VASP's r²SCAN+rVV10 gave after the learned potential's quench.", "known_error": "It was about 4% under the measured density in 32 chalcogenide glasses and films.", "g_per_cm3": 5.03}, "thermal_conductivity": {"method": "Calculated by the harmonic theory of Allen and Feldman, in r²SCAN+rVV10 without spin, by our plane-wave PAW DFT code. That relaxed the cell's atoms again at its volume, to 0.003 eV/Å, and found its force constants by perturbation theory, at 300 eV and Γ. They were interpolated to 4×4×4 wavevectors, with the long-ranged forces of the Born charges. A mode's diffusivity sums its couplings to the others by the heat flux, and we gave that sum's delta function a Gaussian's standard deviation of 0.41 meV, which is four spacings of the lower half of the modes. The modes have Bose–Einstein statistics, and the structure is frozen at every temperature. Anharmonicity, the long free paths of sound waves, any electrons' heat and a film's interfaces are left out.", "known_error": "It usually reads low, and it failed its check on changes. For about 35 chalcogenide glasses and films at room temperature, it gave a median of about 0.75 of the measured value, and 0.6 to 1.15 for eight in ten. Most bulk selenides read about 0.7, as did Ge₂Sb₂Te₅, the best-measured film, while one laboratory's films and two Te-rich glasses mostly read high. It followed the changes among bulk Ge–Ga–Se glasses, but among like tellurides it did worse than assuming none. Other temperatures are unchecked, and many such glasses soften or crystallise below 600 K.", "at_300_k_w_per_m_k": 0.174, "along_x_y_and_z_at_300_k_w_per_m_k": [0.186, 0.166, 0.169], "by_temperature_w_per_m_k": {"100 K": 0.156, "150 K": 0.166, "200 K": 0.17, "250 K": 0.172, "300 K": 0.174, "400 K": 0.175, "500 K": 0.175, "600 K": 0.176}}, "dielectric_response": {"method": "Perturbation theory in r²SCAN+rVV10 by our DFT code, on one shifted k-point, with the ions' part from the harmonic modes at Γ. One soft mode can dominate that part in a cell.", "known_error": "These weren't checked against measurements, and defect levels in a quenched cell's gap can inflate them. In 99 chalcogenide cells the electronic constant was a median 6% above that of a method in VASP, and the static one 9%.", "electronic_dielectric_constant": 9.79, "static_dielectric_constant": 17.4, "mean_born_charges_e": {"As": 0.89, "In": 3.3, "Se": -1.82}}, "run_times": ["r²SCAN+rVV10 relaxation, perturbation theory with a field and Allen–Feldman sums in our DFT code (100 atoms): 979 s on 16 vCPUs (AMD EPYC)."]}